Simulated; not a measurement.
{"formula": "La4Se3S", "space_group": "Pm-3m", "property": "band gap", "method": {"name": "HSE06, without phonons or spin–orbit coupling", "program": "dft", "known_error": "In our tests HSE06 closed several narrow gaps, of up to 0.3 eV, and an optical one of 0.75 eV. A zero can also be false where the real crystal has a lower symmetry."}, "notes": ["The calculation keeps the crystal's symmetry, so it could miss a gap that needs orbitals or charges to order, or atoms to pair."], "caution": "The crystal's structure or ground state is in some doubt; see the notes after the results.", "structure": {"cell": {"a": 6.031}, "sites": [["La", "1a", 0, 0, 0], ["La", "3c", 0, 0.5, 0.5], ["Se", "3d", 0.5, 0, 0], ["S", "1b", 0.5, 0.5, 0.5]], "relaxed_in": "r²SCAN+rVV10", "starting_structure": "a calculated one from the Alexandria database"}, "values": {"band_gap_eV": 0.0}, "ground_state": {"method": "r²SCAN+rVV10", "program": "dft", "energy_above_hull_meV_per_atom": 16, "band_gap_eV": 0.0, "magnetic_order": "none"}, "notes_on_the_results": {"notes": ["The remaining notes are on the crystal's structure and ground state.", "Another structure of this formula, one from Alexandria in space group Cmmm, lies 13 meV per atom below the crystal."]}, "run_times": {"this_property": ["HSE06 single point with band energies (8 atoms, 5×5×5 k-mesh, bands at 5 k-points): 25 s on 16 vCPUs (AMD EPYC)."]}}